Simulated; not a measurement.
{"formula": "V6CS2", "space_group": "C2/m", "property": "orbital make-up of the electronic states", "method": {"name": "r²SCAN, with Löwdin's projections of the states", "program": "our DFT code", "known_error": "In our tests on 61 crystals, our DFT code and VASP agreed within 0.05 eV on a centre and 1 point on a share nine times in ten, but another choice of orbitals often changes a share by 10 to 60% of itself, and typically moves a centre by 0.1 eV, or by 0.3 for an early metal's d and 0.7 for a metal's p."}, "notes": ["Our DFT code projects the states on free atoms' orbitals, made orthogonal by Löwdin's method, and our own script averages over energy, so counts and shares are approximate.", "A shell's centre is the mean energy of the middle 80% of its filled states, over all its element's atoms, and its marks are the means around their 10% and 90% points. Its count includes its share of the bonds, so a formally empty shell has one too.", "Energies are from the Fermi level, and states are counted down to −17 eV. A shell may have gaps between its marks, so its centre is a mean and needn't be a level. Weight in a distant band can pull a mark far out, and the centre too.", "Densities of states are of both spins, and are converged to about 5%, except beside narrow peaks and in dips. Those at the Fermi level are averaged over about 0.1 eV, so beside a steep edge they take in its tail.", "The rest of the states lies in shells that aren't named, such as most elements' outer s, or in no orbital, as between the atoms. Most metals' empty p shells aren't projected on, so their neighbours' counts and shares take in part of that weight."], "structure": {"cell": {"a": 9.848, "b": 3.068, "c": 7.038, "beta": 90.71}, "sites": [["V", "4i", 0.0439, 0, 0.7144], ["V", "4i", 0.3521, 0, 0.5671], ["V", "4i", 0.3732, 0, 0.9472], ["C", "2a", 0, 0, 0], ["S", "4i", 0.2667, 0, 0.2433]], "relaxed_in": "r²SCAN", "starting_structure": "a calculated one from the Alexandria database"}, "values": {"filled_shells": {"V 3d": {"electrons_per_atom": 4.0, "centre_eV": -2.37, "lower_mark_eV": -6.4, "upper_mark_eV": -0.5}, "C 2p": {"electrons_per_atom": 3.4, "centre_eV": -4.69, "lower_mark_eV": -6.4, "upper_mark_eV": -3.4}, "S 3p": {"electrons_per_atom": 4.4, "centre_eV": -6.91, "lower_mark_eV": -8.3, "upper_mark_eV": -4.3}}, "states_at_the_fermi_level_per_eV_per_atom": 0.64, "mean_states_per_eV_per_atom_in_ranges_from_the_fermi_level": {"−1.5 to 0 eV": 0.61, "−0.3 to 0 eV": 0.57, "0 to 0.3 eV": 0.82, "0 to 1.5 eV": 1.13}, "shares_at_the_fermi_level_percent": {"V 3d": 92, "S 3p": 3, "C 2p": 1, "the rest": 5}, "states_at_the_fermi_level_per_eV_per_atom_of_its_element": {"V 3d": 0.87, "C 2p": 0.052, "S 3p": 0.077}}, "ground_state": {"method": "r²SCAN", "program": "our DFT code", "energy_above_hull_meV_per_atom": 94, "magnetic_order": "none"}, "notes_on_the_results": {"notes": ["Within 1.5 eV of the Fermi level the density of states, per eV and atom and averaged over about 0.1 eV, is highest (1.60) at the upper end of that range. Within 1.5 eV of the Fermi level it is lowest (0.41) at −0.85 eV."]}, "run_times": {"this_property": ["Our DFT code, r²SCAN single point with density of states (9 atoms, 720 k-points, 4,840-point k-mesh for the density of states): 44 s on 16 vCPUs (AMD EPYC)."]}}